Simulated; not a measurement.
{"material": "A free film of monoclinic (P2₁/c) Hf0.5Zr0.5O2 with (100) faces, 6 layers of cations thick, at its crystal's own lattice, with 1 × (3 O replaced by 2 N) on each face of the cell", "series": ["A free film of monoclinic (P2₁/c) Hf0.5Zr0.5O2 with (100) faces, 6 layers of cations thick, at its crystal's own lattice, with both faces ended alike. What changes is the ending.", "A free film of Hf0.5Zr0.5O2 with faces that come from the fluorite cube's {100}, 6 layers of cations thick, at its crystal's own lattice, with 1 × (3 O replaced by 2 N) on each face of the cell. What changes is the phase and its face.", "A free film of a compound in the phase monoclinic (P2₁/c) with (100) faces, 6 layers of cations thick, at its crystal's own lattice, with 1 × (3 O replaced by 2 N) on each face of the cell. What changes is the compound."], "method": "Plane-wave PAW DFT in VASP 6.6.1, with static nuclei and a 600 eV cutoff, on a neutral periodic film of Hf6Zr6O18N4 with 14 Å of vacuum and a dipole correction. It was cut from the crystal's r²SCAN+rVV10 structure (indexed on a cell of 5.107, 5.209 and 5.268 Å at 90.0°, 99.2° and 90.0°), with a face of 5.209 × 5.268 Å at 90.0°. Hf and Zr fill alternate planes, which cross the film. Energies are on a 2×2 k-mesh that is shifted off Γ. Levels are on a 2×2 one with Γ, which can miss a band's edge, and so are HSE06's energies, as differences from r²SCAN+rVV10's. One-shot HSE06 is HSE06's energy and levels on r²SCAN+rVV10's orbitals, without self-consistency. There is no vibrational energy, substrate or electrode. The learned potential PET-MAD, with an electrostatic term of ours, relaxed 600 arrangements of a face on 1 cut of the crystal, with the inside held, and then 40 whole films. It also relaxed 10 starts made from the forms that like films take at another thickness or strain, in a smaller cell or in a like compound, or from its own with Hf and Zr exchanged. With steps from PET-MAD, r²SCAN+rVV10 relaxed 6 structures, and this is the lowest that keeps the phase. The others ended +0.02, +0.03, +0.04, +0.05 and +0.06 eV from it. No larger cell was searched, and no other phase unless this film or a like one fell into it. Every atom was free, with no symmetry. The other functionals' values are single points on that structure and on its crystal's. By our own marks, a film keeps its phase if at most a twentieth of its middle layers' bonds break, as few are new, and as vectors they lie within 0.42 Å of the crystal's on average. A bond that moves by over 1.2 Å counts as broken.", "known_errors": ["We have no measured energy for this sort of ending.", "The crystals' ionisation energies in HSE06, one-shot or self-consistent, against 9 from photoemission on oxides and GaN: 7% off on average (our mark is 10%), and 3 are too large in size; the changes between them are 71% off (mark 50%), and 24 of 27 go the right way. This missed our marks.", "A search with twice the effort, from another seed, found a lower form, by over 0.02 J/m², in 3 of 34 films with an ending or moved ions that keep their phase. The largest gain was 0.09 J/m², or 8% of their mean surface energy.", "The records give the forms so found, but a film with no such start may have missed as much.", "In PBEsol, Quantum ESPRESSO's energies for each area differ from VASP's by 1.1% on average, in 82 of our bare films.", "On average over the 306 of our bare Hf0.5Zr0.5O2 films that had both, one-shot HSE06 differs from self-consistent HSE06 by 0.2% in the energy for each area, +0.05 eV (+0.6%) in the ionisation energy and +0.13 eV (+2.4%) in the gap."], "thickness_at_the_crystal's_density_nm": 1.51, "r²SCAN+rVV10_phase": "Of the 40 bonds that its middle has as cut, it has broken 0, and it has made 0 new. As vectors they lie 0.03 Å from the crystal's. The coordination there is 6.8. So it keeps its phase.", "energies": {"about": "The film's energy over that of its crystal and the gases, for the area of its two faces, so it's their mean. The cell takes up 4 NH3 and gives off 6 H2O, as free molecules at 0 K.", "surface_energy_J_per_m2": {"r²SCAN+rVV10": 5.055, "r²SCAN": 4.78, "PBEsol": 4.314, "LDA": 4.731, "one-shot HSE06": 4.379, "HSE06": 4.375, "spread_as_percent_of_the_main_value": 15}, "the_compound's_usual_phase": "monoclinic (P2₁/c)", "the_film's_energy_over_that_phase's_crystal_and_the_gases_meV_per_cation": {"r²SCAN+rVV10": 1443.1, "r²SCAN": 1364.5, "PBEsol": 1231.6, "LDA": 1350.5, "one-shot HSE06": 1250.1, "HSE06": 1248.9}, "coverage": "3.64 × (3 O replaced by 2 N) per nm²", "energy_of_the_change_from_the_bare_film_eV": {"for": "each (3 O replaced by 2 N)", "r²SCAN+rVV10": 5.124, "r²SCAN": 5.043, "PBEsol": 4.484, "LDA": 4.819, "one-shot HSE06": 4.558, "HSE06": 4.556, "methods_agree_on_the_sign": "yes"}}, "r²SCAN+rVV10_stress": {"about": "The film's stress beyond its crystal's, as the mean of its two faces. It's positive where a face would shrink, and x is along the cell's first axis.", "surface_stress_N_per_m": {"xx": -3.32, "yy": -2.81, "xy": 0.0}}, "levels_eV": {"the_top's_vacuum_over_the_bottom's": {"r²SCAN+rVV10": 0.01, "r²SCAN": 0.01, "PBEsol": 0.01, "LDA": 0.01, "HSE06": 0.0}, "about_the_edges": "Against the vacuum beside each face. The film's own edges are its last filled and first empty levels, wherever in the film they lie. The crystal's edges are those of the bulk, placed by the mean potential at the middle layers' cations, so they leave out surface states and confinement.", "the_film's_own_edges": {"r²SCAN+rVV10": {"top": {"ionisation_energy": 5.64, "electron_affinity": 2.66}, "bottom": {"ionisation_energy": 5.64, "electron_affinity": 2.66}, "gap": 2.98}, "one-shot HSE06": {"top": {"ionisation_energy": 6.22, "electron_affinity": 2.37}, "bottom": {"ionisation_energy": 6.22, "electron_affinity": 2.36}, "gap": 3.85}, "HSE06": {"top": {"ionisation_energy": 6.13, "electron_affinity": 2.36}, "bottom": {"ionisation_energy": 6.12, "electron_affinity": 2.36}, "gap": 3.76}}, "the_crystal's_edges": {"r²SCAN+rVV10": {"top": {"ionisation_energy": 5.95, "electron_affinity": 1.68}, "bottom": {"ionisation_energy": 5.95, "electron_affinity": 1.68}, "gap": 4.27}, "one-shot HSE06": {"top": {"ionisation_energy": 6.68, "electron_affinity": 1.23}, "bottom": {"ionisation_energy": 6.68, "electron_affinity": 1.23}, "gap": 5.45}, "HSE06": {"top": {"ionisation_energy": 6.54, "electron_affinity": 1.19}, "bottom": {"ionisation_energy": 6.54, "electron_affinity": 1.18}, "gap": 5.35}}, "change_in_the_crystal's_ionisation_energy_from_the_bare_film_as_the_faces'_mean": {"r²SCAN+rVV10": -1.88, "one-shot HSE06": -1.88, "HSE06": -2.03, "methods_agree_on_the_sign": "yes"}}, "r²SCAN+rVV10_structure": {"about": "Coordinations are Hoppe's effective ones, with their weighted bond lengths. An anion's charge is Bader's, with its hydrogens'. A face's anions are those down to 1.2 Å under its outer layer of cations.", "space_group_within_0.05_A": "P2_1", "its_cut_leaves_two_like_faces": true, "the_crystal": {"coordination": 6.7, "bond_A": 2.134, "bader_charge_e": 2.66, "anions": ["4 O on 3 cations at 2.09 Å, -1.31 e", "4 O on 4 cations at 2.20 Å, -1.36 e"]}, "layers_of_cations_from_the_top": {"coordination": [4.6, 6.6, 6.8, 6.8, 6.6, 4.6], "bond_A": [2.048, 2.151, 2.135, 2.135, 2.151, 2.048], "bader_charge_e": [2.38, 2.58, 2.66, 2.66, 2.58, 2.38]}, "spacings_between_them_A": [2.061, 2.796, 2.244, 2.796, 2.06], "their_changes_from_the_crystal's_percent": [-8.4, 0.2, -0.3, 0.2, -8.5], "each_face's_anions_and_any_foreign_ones_inside": {"top": ["1 N on 4 cations at 2.11 Å, -1.66 e", "1 O on 2 cations at 2.02 Å, -1.29 e", "2 O on 4 cations at 2.22 Å, -1.39 e"], "bottom": ["1 N on 4 cations at 2.11 Å, -1.66 e", "1 O on 2 cations at 2.02 Å, -1.29 e", "2 O on 4 cations at 2.22 Å, -1.39 e"], "inside": ["2 N on 4 cations at 2.10 Å, -1.58 e"]}, "cell_A": [[5.209, 0.0, 0.0], [0.0, 5.268, 0.0], [0.0, 0.0, 28.6]], "fractional_positions": {"O": "0.7462 0.4852 0.7548; 0.2518 0.0010 0.6900; 0.7431 0.9894 0.6751; 0.1378 0.8914 0.6033; 0.3342 0.3954 0.6001; 0.8349 0.2461 0.5754; 0.6426 0.7520 0.5737; 0.2549 0.1612 0.5096; 0.2366 0.6576 0.5094; 0.7365 0.1403 0.4906; 0.7549 0.6368 0.4903; 0.1423 0.0457 0.4263; 0.3349 0.5517 0.4246; 0.8344 0.4026 0.3998; 0.6376 0.9066 0.3967; 0.2430 0.8083 0.3249; 0.7517 0.7966 0.3101; 0.2460 0.3120 0.2452", "Zr": "0.9539 0.7027 0.7097; 0.4537 0.7424 0.6370; 0.9518 0.9056 0.5393; 0.4518 0.8922 0.4606; 0.9537 0.0552 0.3629; 0.4538 0.0949 0.2903", "Hf": "0.5437 0.2828 0.7084; 0.0437 0.2365 0.6369; 0.5378 0.4062 0.5391; 0.0378 0.3917 0.4609; 0.5438 0.5613 0.3631; 0.0437 0.5148 0.2916", "N": "0.2488 0.4977 0.6873; 0.7544 0.4886 0.6626; 0.2545 0.3091 0.3374; 0.7488 0.2999 0.3127"}}, "run_times": ["a crystal's r²SCAN+rVV10 relaxation in VASP, with steps from PET-MAD (12 atoms): 255 s on 16 vCPUs (AMD EPYC).", "a search of the faces with the learned potential PET-MAD, 5 runs (34 to 36 atoms): 131 to 325 s each on 16 vCPUs (AMD EPYC, Intel Xeon).", "a film's r²SCAN+rVV10 relaxation in VASP, with steps from PET-MAD, 9 runs (34 to 36 atoms): 414 to 761 s each on 16 vCPUs (AMD EPYC, Intel Xeon).", "relaxations with the learned potential PET-MAD, 4 runs (34 to 36 atoms): 20 to 27 s each on 8 vCPUs (AMD EPYC, Intel Xeon).", "a film's single points in VASP, in r²SCAN+rVV10, r²SCAN, PBEsol and the LDA, with Bader's charges by critic2, 2 runs (34 to 36 atoms): 462 to 680 s each on 16 vCPUs (AMD EPYC, Intel Xeon).", "a film's one-shot HSE06 single point in VASP, after one in r²SCAN+rVV10, 2 runs (34 to 36 atoms): 407 to 462 s each on 16 vCPUs (AMD EPYC, Intel Xeon).", "a film's HSE06 single point in VASP, after one in r²SCAN+rVV10, 2 runs (34 to 36 atoms): 2,208 to 2,430 s each on 32 vCPUs (AMD EPYC).", "a crystal's single points in VASP, in r²SCAN+rVV10, r²SCAN, PBEsol and the LDA, with Bader's charges by critic2 (12 atoms): 189 s on 8 vCPUs (AMD EPYC).", "a crystal's one-shot HSE06 single point in VASP, after one in r²SCAN+rVV10, 2 runs (12 atoms): 116 to 210 s each on 8 vCPUs (AMD EPYC).", "a crystal's HSE06 single point in VASP, after one in r²SCAN+rVV10 (12 atoms): 523 s on 16 vCPUs (Intel Xeon).", "a crystal's single points in VASP, in r²SCAN+rVV10, r²SCAN, PBEsol and the LDA, with Bader's charges by critic2 (12 atoms): 322 s on 16 vCPUs (AMD EPYC).", "a crystal's HSE06 single point in VASP, after one in r²SCAN+rVV10 (12 atoms): 929 s on 32 vCPUs (AMD EPYC).", "a molecule's r²SCAN+rVV10 relaxation in VASP, and its single points in the other functionals, 2 runs (3 to 4 atoms): 344 to 457 s each on 16 vCPUs (AMD EPYC, Intel Xeon)."]}